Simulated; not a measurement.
{"formula": "InCr(BF4)2", "space_group": "C2/m", "property": "magnetic moments under pressure", "method": {"name": "r²SCAN+U (U = 1 eV on Cr), from cells of slightly less and more volume with the shape and atoms relaxed, at 0 K", "program": "dft", "known_error": "In our tests of r²SCAN on three strongly magnetic metals, the net moment's fall with pressure was within 12% of the measured one in two of them, but three times too small in YFe₂, and in 29 crystals whose d ln m/d ln V was 1 or more, another meta-GGA found no magnetic order in half, and typically differed by a factor of two in the rest."}, "notes": ["The remaining notes are on the crystal's structure and ground state.", "r²SCAN+U can choose the wrong magnetic order, or give one to a crystal that really has none."], "caution": "Some of these results are doubtful; see the notes after them.", "structure": {"cell": {"a": 12.28, "b": 5.204, "c": 5.857, "beta": 108.36}, "sites": [["In", "2a", 0, 0, 0], ["Cr", "2c", 0, 0, 0.5], ["B", "4i", 0.337, 0, 0.2581], ["F", "4i", 0.224, 0, 0.112], ["F", "4i", 0.4126, 0, 0.123], ["F", "8j", 0.1415, 0.2802, 0.5917]], "relaxed_in": "r²SCAN+U (U = 1 eV on Cr)", "starting_structure": "a calculated one from the Alexandria database"}, "values": {"log_moment_slope_with_log_volume": 0.05, "hydrostatic_bulk_modulus_GPa": 16.3}, "ground_state": {"method": "r²SCAN+U", "program": "dft", "energy_above_hull_meV_per_atom": 102, "magnetic_order": "antiferromagnetic"}, "notes_on_the_results": {"notes": ["With 2% less and more volume (steps of 0.02 in ln V), and the shape and atoms relaxed, in the same magnetic order, the pressure changes by +0.35 and −0.30 GPa, which is a bulk modulus of 16.3 GPa. Each 1% of volume changes a by 0.20%, b by 0.45% and c by 0.45%, and the angles too.", "The integral of the spin density's size, which is 0.39 μB per atom, changes by −0.10% when squeezed and by +0.09% when stretched, so d ln m/d ln V is 0.05.", "Its elastic constants didn't settle whether the structure is mechanically stable, and these results are for it with its symmetry kept.", "The remaining notes are on the crystal's structure and ground state.", "The crystal's relaxation began in space group P-3m1 with 12 atoms in the primitive cell, and didn't keep that symmetry.", "The lowest calculated mixture of competing phases rests on the fitted energy of Cr, with which that metal's compounds are usually off by 0.1 eV for each of its atoms, and seldom by over 0.3. Alloys and other metal-rich compounds of Cr are left out in r²SCAN+U, and one of them might lower the mixture.", "The ground state's Fermi level lies about 0.2 eV above a gap of about 0.8 eV, with 2 electrons between them for every 24 atoms, and about 0.7 eV below a gap of about 0.4 eV, with 2 holes between them for every 24 atoms.", "The crystal comes out as a metal with its U, which suits insulators: a U favours moments, and an order of charges or orbitals that would open a gap can be missed."]}, "run_times": {"this_property": ["r²SCAN+U relaxation in a fixed cell, 9 runs (24 atoms, 120 k-points, spin-polarised): from 23 s (2 steps) to 53 s (6 steps) on 16 vCPUs (AMD EPYC), summing to 5.5 min."]}}